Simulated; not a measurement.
{"formula": "Cs2RhO3", "space_group": "Cmcm", "property": "band gap", "method": {"name": "HSE06, without phonons or spin–orbit coupling", "program": "dft", "known_error": "In our one test on a magnet of a 4d or 5d metal HSE06's gap was about 2 eV wider than the measured one, and in 44 magnetic insulators of 3d metals it missed by 0.7 eV on average."}, "notes": ["An atomic sphere holds only a third to three quarters of a 4d or 5d ion's spin.", "Coordinates of k are in the reciprocal axes of the conventional cell.", "The remaining notes are on the crystal's structure and ground state.", "r²SCAN+rVV10 can choose the wrong magnetic order, or give one to a crystal that really has none."], "caution": "The crystal's structure or ground state is in some doubt; see the notes after the results.", "structure": {"cell": {"a": 6.651, "b": 11.852, "c": 8.138}, "sites": [["Cs", "4a", 0, 0, 0], ["Cs", "4c", 0, 0.3266, 0.25], ["Rh", "4c", 0, 0.6674, 0.25], ["O", "4c", 0, 0.8198, 0.25], ["O", "8g", 0.2402, 0.6052, 0.25]], "relaxed_in": "r²SCAN+rVV10", "starting_structure": "a calculated one from the Alexandria database"}, "values": {"band_gap_eV": 2.08, "gap_type": "indirect, but nearly direct", "valence_top_at": "Γ", "conduction_bottom_at": "zone-boundary point k = (0, 1, 0.5)", "least_direct_gap_eV": 2.1, "least_direct_gap_at": "zone-boundary point k = (0, 1, 0)", "sizes_of_the_largest_moments_within_atomic_spheres_μB": {"Rh": 0.44, "O": 0.2}}, "ground_state": {"method": "r²SCAN+rVV10", "program": "dft", "energy_above_hull_meV_per_atom": 120, "band_gap_eV": 0.65, "magnetic_order": "antiferromagnetic", "kind_of_order_is_decided_in_this_method": false}, "notes_on_the_results": {"notes": ["The remaining notes are on the crystal's structure and ground state.", "The crystal's relaxation began in space group P6_3/mmc with 12 atoms in the primitive cell, and didn't keep that symmetry.", "Learned potentials relaxed some other structures of this formula and put them higher, and DFT didn't calculate them, so one may still be lower.", "Against the structure on which the magnetic orders were first compared, the lowest one's relaxation strains the crystal by up to 2.0% and shifts atoms by up to 0.19 Å.", "The ground state leaves out spin–orbit coupling, which is strong on Rh, and can change or remove the moments, and with them the order and any gap."]}, "run_times": {"this_property": ["HSE06 single point with band energies (12 atoms, 32 k-points, bands at 1 k-point, spin-polarised): 38 s on 16 vCPUs (Intel Xeon)."]}}